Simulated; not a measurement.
{"formula": "C3H3InO6", "space_group": "P6_3", "property": "point defect", "of": {"defect": "Fe on In's site"}, "method": {"name": "r²SCAN+rVV10 supercell at one k-point, searched from several starting structures in PBEsol, corrected for its size, and set against HSE06's band edges", "program": "VASP 6.6.1, with our DFT code for the band edges and the permittivity, and pydefect 0.10.1 for the correction", "known_error": "Twenty-nine levels of Ti to Cu, nearly all in tetrahedral semiconductors, were 0.2 eV from measured ones on average, but both in gaps of over 3.5 eV were 0.8 too high; formation energies were 0.5 eV off for Schottky and Frenkel pairs, nearly all in halides, and a like calculation of neutral oxygen vacancies was 0.8 eV off."}, "notes": ["Charges from +3 to −3 were calculated, in a supercell of 156 atoms whose images lie 12.5 Å apart. There, at one mean-value k-point, away from Γ, VASP relaxed 34 defect structures with PBEsol, and then, with r²SCAN+rVV10, the best at each charge that the defect held. A relaxation stops, often at its first step in the second functional, once it is predicted to gain under 4 meV more in the first or 8 meV in the second, and that gain is counted. One that runs out of steps may have up to 50 meV left. The size correction (after Kumagai and Oba) uses a static permittivity of 4.6 to 5.0 by axis.", "Only the nearest neighbours are listed, so longer bonds may be left out.", "The remaining notes are on the crystal's structure and ground state.", "The gap in r²SCAN+rVV10 is typically 20 to 30% too narrow, by our tests."], "caution": "Some of these results are doubtful; see the notes after them.", "values": {"stable_charges": null, "transition_levels": null, "formation_energy_with_fermi_level_at_valence_band_top_eV": null, "formation_energy_with_fermi_level_in_mid_gap_eV": null}, "structure": {"cell": {"a": 12.521, "c": 6.734}, "sites": [["In", "6c", 0.0199, 0.3458, 0], ["H", "6c", -0.0148, 0.1419, 0.6744], ["H", "6c", 0.2039, 0.6971, 0.788], ["H", "6c", 0.2197, 0.5382, 0.268], ["C", "6c", 0.0802, 0.2182, 0.6601], ["C", "6c", 0.1251, 0.6066, 0.8239], ["C", "6c", 0.2243, 0.7639, 0.2827], ["O", "6c", 0.0196, 0.5775, 0.7601], ["O", "6c", 0.0477, 0.8485, 0.5531], ["O", "6c", 0.1124, 0.3187, 0.7478], ["O", "6c", 0.1469, 0.5374, 0.9313], ["O", "6c", 0.1555, 0.6815, 0.4043], ["O", "6c", 0.1736, 0.3647, 0.1812]], "relaxed_in": "r²SCAN+rVV10", "starting_structure": "a measured one from the Crystallography Open Database"}, "ground_state": {"method": "r²SCAN+rVV10", "program": "our DFT code", "energy_above_hull_meV_per_atom": 130, "magnetic_order": "none"}, "notes_on_the_results": {"notes": ["The band edges are HSE06's, by our DFT code, 6.8 eV apart. Aligned by the mean electrostatic potential, HSE06's valence-band top lies 0.78 eV below r²SCAN+rVV10's, and its conduction-band bottom 0.57 eV above r²SCAN+rVV10's, whose gap is 5.46 eV with the supercell's settings. Unless it is said below, a deep level stays put while those edges move, so its depth changes by that edge's shift.", "The defect's levels aren't settled, since at a charge of +3 a run didn't finish or didn't settle, and at a charge of −3 the whole cell rearranged. Started from the same rearrangement, the perfect supercell gains nothing that matters in PBEsol, so the rearrangement is the defect's own, and reaches too far for this cell.", "The study goes on without counting those runs of the defect, so none of the numbers below is settled. That leaves no calculated state at a charge of +3 and −3, though one there may be stable. It may lie far lower, so any formation energy below may be far too high, and any charge beyond those that were calculated is a guess. As the Fermi level rises through the gap, the defect's charge goes from +1 to 0, then −1, then −2. (+1/0) lies 0.95 eV above the valence-band top and 5.85 eV below the conduction-band bottom. (0/−1) lies 3.97 eV above the valence-band top and 2.83 eV below the conduction-band bottom. (−1/−2) lies 6.39 eV above the valence-band top and 0.41 eV below the conduction-band bottom.", "At a charge of −1, with four unpaired electrons and 94% of the atoms' spin on one Fe, it has 6 O at 2.07 to 2.14 Å, where In had 6 O at 2.15 to 2.19 Å. At a charge of −2, with five unpaired electrons and 77% of the atoms' spin on one Fe, it has 6 O at 2.05 to 2.13 Å, where In had 6 O at 2.15 to 2.19 Å. At a charge of 0, with five unpaired electrons and 86% of the atoms' spin on one Fe, it has 6 O at 1.99 to 2.04 Å, where In had 6 O at 2.15 to 2.19 Å. At a charge of +1, with two unpaired electrons and 92% of the atoms' spin on one Fe, it has 6 O at 1.87 to 1.92 Å, where In had 6 O at 2.15 to 2.19 Å.", "Formation energy, not settled: 0.56 eV with the Fermi level in mid-gap (−0.39 eV at the valence-band top and −2.68 eV at the conduction-band bottom), with chemical potentials, counted from the elements at 0 K, of −1.22 eV for Fe and −1.72 eV for In, in equilibrium with elemental C, solid CO₂ from the Materials Project, solid In(OH)₃ from the Materials Project, solid Fe₂O₃ from the Materials Project and solid InO(OH) from the Materials Project. By these energies the crystal can't form from H₂ and O₂ at 1000 K and 1 bar (−0.71 eV for H and −1.10 eV for O), so, of the growths that its competing phases allow, the one that needs the least of those gases is taken, whether or not it is the best. Where the energy is below zero, the defect would form until it had moved the Fermi level. These energies put the crystal 130 meV per atom above its competing phases of other formulas, so it is taken as level with them, which narrows the chemical potentials' range or fixes them.", "At a charge of −1 the defect can capture a hole from the valence-band top, which frees 3.97 eV. Its luminescence isn't settled, since its levels aren't, so these numbers are only for information. The atoms then move, by 2.5 amu^½ Å in mass-weighted distance, and give 0.83 eV to phonons, so the emission peaks at 3.14 eV. Of that relaxation, 0.30 eV is the correction for the cell's size, mostly for the ions' polarisation beyond it. The motion and its forces are only those within the cell. By the forces that set off that motion, the phonons' mean energy is 103 meV, and so the Huang–Rhys factor is 8.0. That makes the band 0.69 eV wide at half its height in the cold, and 0.70 eV at 300 K. The two states' parabolas cross 3.0 eV up, which is the classical barrier to capture without light. Any error in HSE06's gap passes into these energies.", "At a charge of −3 at least one starting structure didn't settle, or rearranged the whole cell, and is left out. Where Fe has a partly filled d or f shell, its levels are less sure, since r²SCAN misplaces such a shell. The spin isn't settled, since with four unpaired electrons the charge of +1 lies only about 0.09 eV higher than with two.", "These further numbers aren't settled. A state at a charge of −3 isn't counted, since the whole cell rearranged. If it is counted, then by r²SCAN+rVV10's own states, at +2, +1, 0, −1, −2 and −3, (−1/−3) lies 0.86 eV below the conduction-band bottom."]}, "run_times": {"this_property": ["Our DFT code, r²SCAN single point, 2 runs (78 atoms): 17 s (16 k-points) and 25 s (54 k-points) on 16 vCPUs.", "Our DFT code, r²SCAN single point with band energies, 3 runs (78 atoms): from 13 s (16 k-points, bands at 3 k-points) to 29 s (16 k-points, bands at 28 k-points) on 16 vCPUs (AMD EPYC), summing to 61 s.", "Our DFT code, HSE06 single point (78 atoms, 12 k-points): 3.9 min on 32 vCPUs (Intel Xeon).", "Our DFT code, r²SCAN DFPT Γ-point phonons, permittivity and Born charges with their ground state (78 atoms, 16 k-points, further k-points of its own for the field's response): 7.1 min on 16 vCPUs (AMD EPYC).", "pydefect, finite-size charge corrections, 35 runs: 1 to 4 s each on 4 vCPUs, summing to 88 s.", "Its runs, timed or not, include those on the perfect crystal, and any on an element, but not those behind its hull of competing phases."]}}